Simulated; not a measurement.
{"fragment": "NiCp2", "formula": "NiC10H10", "abbreviations": {"Cp": "cyclopentadienyl, C5H5"}, "face": "NiSi(111)", "about": "Part of a network of reactions for the thermal atomic layer deposition of NiSi on itself. The slab was cut from the crystal at rev-vdW-DF2's lattice (a = 5.156, b = 3.364, c = 5.600 Å), and is 8.2 Å thick, with its lowest 57% of atoms held and Ni and Si outermost. In rev-vdW-DF2 it had the lowest surface energy, by only 1 to 3%, of 39 endings of 9 low-index faces that aren't polar, each in its smallest cell, at chemical potentials midway between those of the film's equilibria with its two neighbouring solids. In rev-vdW-DF2's tests of this slab with Cl, CO and an adatom, a finer k-mesh than the energies' moved an energy of adsorption by up to 0.01 eV (0.8%), a wider cell (where the site was the same) by 0.009 eV (0.7%), and more held layers by 0.03 eV (2.3%), where the percentages are of those energies' mean size.", "method": "Plane-wave PAW DFT. rev-vdW-DF2 made the structures and vibrations, from starts that learned potentials proposed, and r²SCAN+rVV10, optB88-vdW and RPBE are single points on those structures. optB88-vdW is close kin to rev-vdW-DF2, so their agreement shows little, and RPBE has no dispersion, so it binds large fragments too weakly. A star marks what is adsorbed. Each fragment is alone in its cell on a clean face, where a film that grows is crowded and rough. Energies are electronic, with no zero-point energy unless they say so. The slab is Ni56Si64, with its lowest 68 atoms held, in a cell of 1.54 nm² by 27.5 Å, with a dipole correction. Its k-mesh is 2×2 shifted for structures and 3×3 shifted for energies, which are extrapolated from a Gaussian smearing of 0.2 eV. Each energy had a search for lower electronic states. rev-vdW-DF2's also tested for a magnet, and the other methods have spin only where it found one. Free molecules and solids were relaxed in rev-vdW-DF2 too, in cells and meshes of their own, and each method has one cutoff for them and the slab. Atoms count as bonded within 1.22 times the sum of their covalent radii plus 0.1 Å, and hollows of different stacking aren't told apart. Wavenumbers are with the slab held still, so by the reduced mass the stretch of a bond to one of its atoms is too low, by up to about half where that atom is much the lighter.", "search": "The learned potential PET-MAD relaxed 112 starts, which were made by bringing the free molecule down onto the face, so a form that lies behind a barrier isn't among them. It then tried 96 changes to the lowest. Another learned potential relaxed 144 more starts. DFT relaxed 4 of the proposed structures. Its metal stayed off the slab. ", "known_errors": ["Against 9 binding energies of H, O and small molecules on Ru, Rh and Ir, derived from measurements, the mean absolute error was 0.33 eV (29% of the mean size) in rev-vdW-DF2, 0.49 (43%) in r²SCAN+rVV10, 0.33 (29%) in optB88-vdW and 0.29 (25%) in RPBE. In rev-vdW-DF2, all of them were too strong. RPBE's error is mostly that of NH₃ and two alkanes, which it binds too weakly or not at all. In rev-vdW-DF2, 7 differences between them of over 0.2 eV (0.61 on average) were 25% off, and 100% had the right sign. So rev-vdW-DF2 missed our pass mark (0.2 eV and 25%, with differences under 50% off and 85% right in sign). Trends between faces are barely tested. No measured case had a halogen, a precursor or a large ligand, or was on Mo or a compound.", "In all 26 whole reactions that were checked against tabulated enthalpies (of metal halides, carbonyls and RuO₄), all four methods put the way from the gaseous precursor to the film too far uphill, by a mean 1.6 to 1.9 eV a molecule (47% to 57% of the mean size). Their spread doesn't show this error, and how it's shared among the steps is unknown.", "A random 75 early fragments were searched again, about three times as hard and from another seed. In rev-vdW-DF2 that found a state over 0.1 eV lower (3% of a mean formation energy) in 6 of them, by at most 0.8 eV. The larger ones among them had had about 50 to 65 starts on PET-MAD, where later ones have 112."], "adsorption_energy_eV": {"reaction": "NiCp2(g) → NiCp2*", "unpaired_electrons_in_the_gas": 2, "rev-vdW-DF2": -1.91, "r²SCAN+rVV10": -1.77, "optB88-vdW": -1.91, "RPBE": -0.67, "range": "1.24 eV, 79% of their mean size (0.14 eV without RPBE)", "signs": "agree"}, "formation_energy_eV": {"reaction": "Ni(solid) + 10 CH4(g) → NiCp2* + 15 H2(g)", "rev-vdW-DF2": 11.01, "r²SCAN+rVV10": 12.29, "optB88-vdW": 10.96, "RPBE": 13.28, "range": "2.32 eV, 20% of their mean size (1.33 eV without RPBE)", "signs": "agree"}, "desorption": {"about": "Whole, by detailed balance with an ideal gas, assuming that every collision sticks with no barrier, on 15 sites a nm². It may react sooner. The adsorbate's atoms vibrate harmonically on a rigid slab, with imaginary modes and those under 50 cm⁻¹ raised to that, which understates the entropy of what is loosely bound.", "°C": [200, 300, 400], "rev-vdW-DF2_zero_point_change_on_adsorbing_eV": 0.05, "free_energy_of_adsorption_at_10_Pa_eV": {"rev-vdW-DF2": [-0.43, -0.13, 0.17], "r²SCAN+rVV10": [-0.29, 0.01, 0.31], "optB88-vdW": [-0.43, -0.13, 0.17]}, "log10_rate_constant_per_s": {"rev-vdW-DF2": [-0.8, 2.6, 5.0], "r²SCAN+rVV10": [0.7, 3.8, 6.0], "optB88-vdW": [-0.8, 2.6, 5.0], "range": [1.5, 1.2, 1.0]}, "unbound_at_this_structure_or_too_weakly_bound_for_a_rate_in": ["RPBE"]}, "in_rev-vdW-DF2": {"bonded": "C to 1 Si (×2)", "bonds_to_the_slab_Å": {"C16–Si(s)": [2.01], "C18–Si(s)": [1.95]}, "own_bonds_Å": {"Ni1–C2": 2.08, "Ni1–C4": 2.13, "C2–C4": 1.44, "Ni1–C6": 2.15, "C4–C6": 1.42, "Ni1–C8": 2.09, "C6–C8": 1.43, "Ni1–C10": 2.1, "C2–C10": 1.42, "C8–C10": 1.43, "Ni1–C12": 1.92, "Ni1–C14": 2.01, "C12–C14": 1.43, "C14–C16": 1.5, "C16–C18": 1.56, "Ni1–C20": 2.0, "C12–C20": 1.43, "C18–C20": 1.51}, "bader_charge_e": -0.96, "bader_charges_e": {"Ni1": 0.57, "C2": -0.12, "C4": -0.11, "C6": -0.09, "C8": -0.12, "C10": -0.11, "C12": -0.12, "C14": -0.11, "C16": -0.5, "C18": -0.56, "C20": -0.11}, "work_function_eV": {"clean": 4.92, "with_it": 4.44}, "largest_move_of_a_slab_atom_Å": 0.36, "wavenumbers_cm-1": "33 37 44 67 71 120 145 186 246 282 315 325 409 429 479 574 586 605 617 731 748 758 774 804 816 818 821 848 860 869 872 894 912 982 997 1002 1018 1031 1038 1041 1057 1071 1108 1147 1200 1243 1252 1325 1332 1345 1353 1397 1421 2942 2957 3073 3077 3096 3131 3133 3145 3148 3158", "poses_and_their_eV_above_it_on_the_structures_mesh": [["C to 1 Si (×2)", 0.0], ["C to 1 Si (×2)", 0.04], ["C to 1 Si (×2)", 0.33]], "structure_Å": "Ni1 0.00 0.00 4.14; C2 0.29 -1.29 5.75; H3 0.76 -2.26 5.67; C4 0.97 -0.05 6.04; H5 2.04 0.06 6.20; C6 0.00 0.99 6.06; H7 0.20 2.04 6.23; C8 -1.27 0.40 5.75; H9 -2.21 0.94 5.67; C10 -1.10 -1.02 5.61; H11 -1.88 -1.74 5.41; C12 0.62 0.79 2.51; H13 1.25 1.68 2.58; C14 -0.81 0.72 2.45; H15 -1.46 1.60 2.49; C16 -1.24 -0.55 1.76; H17 -2.12 -1.02 2.24; C18 0.02 -1.45 1.83; H19 -0.17 -2.39 2.36; C20 1.04 -0.58 2.53; H21 2.08 -0.90 2.64; Si(s) -1.95 -0.12 -0.07; Si(s) 0.60 -1.96 0.03"}, "run_times": ["a search for a fragment's poses with the learned potential PET-MAD (141 atoms): 1,757 s on 16 vCPUs (AMD EPYC).", "relaxations with a learned potential, and not DFT (141 atoms): 27 s on one shared H100.", "rev-vdW-DF2 relaxation of a slab, 5 runs (120 to 141 atoms): 55 to 1,323 s each on 16 vCPUs (AMD EPYC).", "rev-vdW-DF2 single point on a slab, with a search for lower electronic states, 3 runs (120 to 141 atoms): 36 to 957 s each on 16 vCPUs (AMD EPYC).", "r²SCAN+rVV10 single point on a slab, with a search for lower electronic states, 2 runs (120 to 141 atoms): 214 to 271 s each on 16 vCPUs (AMD EPYC).", "optB88-vdW single point on a slab, with a search for lower electronic states, 2 runs (120 to 141 atoms): 69 to 161 s each on 16 vCPUs (AMD EPYC).", "RPBE single point on a slab, with a search for lower electronic states, 2 runs (120 to 141 atoms): 54 to 112 s each on 16 vCPUs (AMD EPYC).", "rev-vdW-DF2 force constants of an adsorbate by finite differences in the DFT code, 4 runs (141 atoms): 1,158 to 1,675 s each on 16 vCPUs (AMD EPYC)."]}